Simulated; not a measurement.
{"formula": "TlAsS2O8", "space_group": "R-3", "property": "refractive index and optical absorption", "method": {"name": "r²SCAN by independent particles, moved to HSE06's gap, without excitons, local fields, phonons or spin–orbit coupling", "program": "dft", "known_error": "In our tests on 54 crystals with direct gaps over 1.2 eV, it missed the refractive index measured below the gap by 3% on average, while Abbe numbers were about a quarter too high, and absorption near the edge was often only half the measured."}, "notes": ["If p, d or f levels of Tl form a band edge, spin–orbit coupling mixes them, which can shrink the spread between polarisations.", "The onsets share the error of HSE06's gap. In our tests on 56 compounds of Tl, Pb or Bi, HSE06 without spin–orbit coupling missed the measured gap by 0.5 eV on average, and was usually too wide.", "The remaining notes are on the crystal's structure and ground state.", "The gap in r²SCAN is typically 20 to 30% too narrow, by our tests.", "With spin–orbit coupling a gap in r²SCAN is usually too narrow, so it needn't be nearer the real one than the gap without."], "caution": "Some of these results are doubtful; see the notes after them.", "structure": {"cell": {"a": 4.907, "c": 24.987}, "sites": [["Tl", "3a", 0, 0, 0], ["As", "3b", 0, 0, 0.5], ["S", "6c", 0, 0, 0.2379], ["O", "6c", 0, 0, 0.2961], ["O", "18f", 0.0132, 0.293, 0.2176]], "relaxed_in": "r²SCAN", "starting_structure": "a calculated one from the Alexandria database"}, "values": {"refractive_index_at_long_wavelengths": 1.88, "electronic_permittivity": 3.52, "refractive_index_at_589_nm": 1.92, "refractive_index_at_589_nm_by_polarisation": {"across c": 1.91, "along c": 1.92}, "birefringence_at_long_wavelengths": 0.009, "birefringence_at_589_nm": 0.008, "abbe_number": 30, "onset_of_direct_absorption_at_1_per_μm_eV": 5.28, "onset_above_band_gap_eV": 0.03, "onset_of_direct_absorption_at_10_per_μm_eV": 5.41, "direct_absorption_at_589_nm_per_μm": 0, "efficiency_of_an_ideal_solar_cell_0.5_μm_thick_by_direct_absorption_percent": 0.0}, "ground_state": {"method": "r²SCAN", "program": "dft", "energy_above_hull_meV_per_atom": 45, "magnetic_order": "none"}, "notes_on_the_results": {"notes": ["Every transition is moved up by 0.86 eV, which makes the least direct gap 5.25 eV, as in HSE06. That is also its band gap.", "The transition across r²SCAN's least direct gap, at Γ, is allowed: its Kane energy 2|p|²/m is 1.78 eV, as a mean over polarisations (0.00 across c and 5.3 along c). Another strong transition lies only 0.14 eV higher, and isn't counted.", "Some polarisation reaches 1 per μm at 5.25 eV, and at 5.36 eV all of them do, a spread of 0.11 eV. By axis, it is first reached at 5.36 eV across c and 5.25 eV along c.", "Up to 12 eV, the mean ε₂, smoothed by 0.1 eV, has 5 peaks, of which the lowest in energy and the most prominent are 6.6 at 5.6 eV, 3.8 at 7.7 eV, 6.0 at 8.5 eV and 2.9 at 11.4 eV.", "Spin–orbit coupling, which is left out, narrows the least direct gap by 0.16 eV, and may move the onsets by as much."]}, "run_times": {"this_property": ["HSE06 single point with band energies (12 atoms, 32 k-points, bands at 3 k-points): 9 s on 16 vCPUs (AMD EPYC).", "r²SCAN single point with independent-particle optics (12 atoms, 108 k-points, 82 bands, k·p interpolation between the k-points): 35 s on 4 vCPUs (Intel Xeon).", "r²SCAN single point with independent-particle optics (12 atoms, 108 k-points, 1 k-point for the optics, 22 empty bands): 14 s on 4 vCPUs (Intel Xeon).", "Together these used 5.7 vCPU-minutes."]}}